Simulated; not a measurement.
{"formula": "La2PdPtSb2", "space_group": "P3m1", "property": "orbital make-up of the electronic states", "method": {"name": "r²SCAN+rVV10, with Löwdin's projections of the states", "program": "our DFT code", "known_error": "In our tests on 61 crystals, our DFT code and VASP agreed within 0.05 eV on a centre and 1 point on a share nine times in ten, but another choice of orbitals often changes a share by 10 to 60% of itself, and typically moves a centre by 0.1 eV, or by 0.3 for an early metal's d and 0.7 for a metal's p."}, "notes": ["Our DFT code projects the states on free atoms' orbitals, made orthogonal by Löwdin's method, and our own script averages over energy, so counts and shares are approximate.", "A shell's centre is the mean energy of the middle 80% of its filled states, over all its element's atoms, and its marks are the means around their 10% and 90% points. Its count includes its share of the bonds, so a formally empty shell has one too.", "Energies are from the Fermi level, and states are counted down to −12 eV, or −17 for La 5d, Sb 5s and Sb 5p. A shell may have gaps between its marks, so its centre is a mean and needn't be a level. Weight in a distant band can pull a mark far out, and the centre too.", "Densities of states are of both spins, and are converged to about 5%, except beside narrow peaks and in dips. Those at the Fermi level are averaged over about 0.1 eV, so beside a steep edge they take in its tail.", "The rest of the states lies in shells that aren't named, such as most elements' outer s, or in no orbital, as between the atoms. Most metals' empty p shells aren't projected on, so their neighbours' counts and shares take in part of that weight.", "The d shell of La is wide enough to take in part of the neighbours' states, so its weight in the filled states and at the Fermi level can be too high.", "The f shell of La is empty in the free atom, so its count is mixed in from other states, and its weight in the filled states and at the Fermi level depends much on the projection.", "These states are calculated without spin–orbit coupling, which would split Pt 5d and Sb 5p."], "structure": {"cell": {"a": 4.59, "c": 8.252}, "sites": [["La", "1a", 0, 0, 0], ["La", "1a", 0, 0, 0.499], ["Pd", "1b", "1/3", "2/3", 0.7265], ["Pt", "1c", "2/3", "1/3", 0.2262], ["Sb", "1b", "1/3", "2/3", 0.2596], ["Sb", "1c", "2/3", "1/3", 0.7568]], "relaxed_in": "r²SCAN+rVV10", "starting_structure": "a calculated one from the Open Quantum Materials Database"}, "values": {"filled_shells": {"La 5d": {"electrons_per_atom": 2.0, "centre_eV": -3.06, "lower_mark_eV": null, "upper_mark_eV": -1.1}, "La 4f": {"electrons_per_atom": 0.2, "centre_eV": -2.18, "lower_mark_eV": -4.9, "upper_mark_eV": -0.7}, "Pd 4d": {"electrons_per_atom": 9.3, "centre_eV": -3.44, "lower_mark_eV": -4.7, "upper_mark_eV": -2.0}, "Pt 5d": {"electrons_per_atom": 9.1, "centre_eV": -3.66, "lower_mark_eV": -5.1, "upper_mark_eV": -2.0}, "Sb 5s": {"electrons_per_atom": 1.5, "centre_eV": -10.19, "lower_mark_eV": -10.7, "upper_mark_eV": -6.6}, "Sb 5p": {"electrons_per_atom": 3.6, "centre_eV": -3.27, "lower_mark_eV": -5.5, "upper_mark_eV": -1.2}}, "states_at_the_fermi_level_per_eV_per_atom": 0.17, "mean_states_per_eV_per_atom_in_ranges_from_the_fermi_level": {"−1.5 to 0 eV": 0.48, "−0.3 to 0 eV": 0.066, "0 to 0.3 eV": 0.75, "0 to 1.5 eV": 0.62}, "shares_at_the_fermi_level_percent": {"La 5d": 63, "Sb 5p": 11, "Pd 4d": 5, "La 4f": 4, "Pt 5d": 3, "Sb 5s": 1, "the rest": 14}, "states_at_the_fermi_level_per_eV_per_atom_of_its_element": {"La 5d": 0.32, "La 4f": 0.023, "Pd 4d": 0.048, "Pt 5d": 0.027, "Sb 5s": 0.003, "Sb 5p": 0.054}}, "ground_state": {"method": "r²SCAN+rVV10", "program": "our DFT code", "energy_above_hull_meV_per_atom": 1, "magnetic_order": "none"}, "notes_on_the_results": {"notes": ["Part of La 5d lies far down, among the s bands, which pull its lower mark down to −7.7 eV, so that isn't given as a value.", "Within 1.5 eV of the Fermi level the density of states, per eV and atom and averaged over about 0.1 eV, is highest (2.02) at the upper end of that range. Within 1.5 eV of the Fermi level it is lowest (0.059) at −0.20 eV."]}, "run_times": {"this_property": ["Our DFT code, r²SCAN+rVV10 single point with density of states (6 atoms, 405 k-points, 2,312-point k-mesh for the density of states): 33 s on 16 vCPUs (AMD EPYC)."]}}